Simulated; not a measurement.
{"material": "amorphous SiO₂/largely crystalline HfO₂ with an oxide layer of Mg", "family": "dipole layers between amorphous silica and largely crystalline hafnia", "design": {"dopant": "Mg", "codopant": null, "share": 50}, "added_cations_1e14_per_cm2": {"Mg": 7.26}, "method": "Learned potentials made this structure. NEP89 quenched the two films, and PET-MAD relaxed them, and then, with every mass set to 25 u, melted the middle of the stack at 5000 K, held it at 3200 K for 4.5 ps, cooled it to 1400 K in 9 ps and then to 100 K, and relaxed it. r²SCAN at 500 eV (PAW, Γ point, dipole correction) then relaxed it for up to 12 steps, towards 0.12 eV/Å. Atoms tagged 0 stayed where the potentials put them, and those tagged 2 moved as one body. A threshold shift is the vacuum step of a blank, which is the same stack with a layer of HfO₂, less this stack's.", "check_against_measurements": "This method missed its check: for six elements, differences between mean shifts were 0.32 V off, where 0.25 was allowed and predicting no change gives 0.44. That supports a large change's direction, and not its size. The other quantities are unchecked.", "limits": "There is no silicon channel, gate metal or fixed charge, and the layer was put at the interface by hand. The potentials have no explicit long-range electrostatics. PET-MAD's energies favour large dipoles more than r²SCAN's do, so it probably exaggerates differences between layers. The slab's free faces can set its gap.", "note": "This is one small glass. Its step scatters by about 0.8 V from glass to glass, so only the mean of many is a prediction. A state's shares are as the DFT code divides it among the atoms, and another division would give other shares.", "caution": "Some of these results are doubtful; see the notes after them.", "zero_of_the_shifts": "The blank only adds HfO₂ to HfO₂, which should shift nothing, yet its vacuum step lies 0.26 ± 0.05 V from that of the stack with no layer, for an unknown cause. So the zero of these shifts is unsure by about that much, and those from the blank were mostly more negative than the measured ones.", "threshold_shift_of_all_cells_V": {"mean": -0.404, "standard_error": 0.085, "cells": 128, "mean_from_the_stack_with_no_layer": -0.139}, "r2SCAN": {"vacuum_step_hafnia_less_silica_eV": 0.439, "slab_gap_eV": 3.496, "highest_filled_state_shares": {"O": 0.94, "Si": 0.0, "Hf": 0.06, "Mg": 0.0}, "lowest_empty_state_shares": {"O": 0.61, "Si": 0.11, "Hf": 0.16, "Mg": 0.12}, "threshold_shift_V": -0.893, "largest_force_left_eV_per_angstrom": 0.109, "dopants": {"Mg": {"effective_coordination_number": 4.13, "oxygen_bond_angstrom": 2.033, "share_of_its_oxygens_on_Si": 0.74, "share_of_its_oxygens_on_Hf": 0.48}}, "Si_O_Si_bridges": 37, "oxygens_on_one_Si": 22, "O_O_bonds": 0}, "structure_from_the_learned_potentials": {"cell_angstrom": [10.5, 10.5, 29.0], "elements": "O O Si Si Si O O O Si O O Si O O Si O Si O Si Si O O O O O Si O Si O O O O Si O Si Si O O Si O O O O Si O O O O O O Si O O Si O O O O O O Si O Si O Si Si O O O Si Si O O O O O O O Hf O O Hf O Hf O Hf Hf O Hf O Hf Hf O O Hf O O O Hf O O O O O O Hf O O Hf O O Hf O O Hf O Hf O Hf O Hf Hf Hf O Hf O Hf O O O Hf O O O O O O O O O Hf O O Hf O O Mg Mg Mg Mg Mg Mg Mg O O O O O O Mg", "tags": "1110001110011001101110100001111000000010001001111010111100111110101110002211112111212211122112112221222112211121111121111221221112121211221111121111111111111111", "positions_angstrom": [[5.499, 0.364, 13.778], [9.557, 6.556, 11.572], [0.645, 6.165, 11.406], [5.177, 0.056, 7.23], [10.236, 8.836, 7.616], [8.065, 0.122, 8.93], [1.704, 3.942, 16.838], [5.047, 8.338, 15.672], [6.217, 1.822, 13.97], [1.141, 4.42, 8.01], [4.697, 5.555, 6.05], [1.0, 8.336, 13.491], [9.705, 0.647, 10.981], [2.021, 5.082, 5.645], [1.091, 3.98, 6.444], [1.443, 7.191, 12.383], [6.231, 10.363, 17.558], [6.965, 6.523, 7.193], [9.087, 10.017, 10.02], [4.832, 5.381, 9.706], [1.099, 6.288, 9.851], [5.476, 10.496, 8.793], [8.009, 6.896, 9.546], [4.266, 1.364, 6.831], [8.49, 2.088, 7.201], [3.159, 6.142, 6.176], [2.283, 10.496, 5.86], [5.645, 0.887, 10.171], [0.876, 4.595, 11.809], [1.796, 1.1, 11.097], [5.843, 10.119, 11.176], [9.384, 10.019, 6.82], [2.674, 8.983, 6.374], [4.204, 9.258, 6.951], [2.622, 1.268, 6.844], [8.585, 3.684, 6.857], [8.774, 4.814, 8.037], [2.877, 6.382, 7.763], [2.743, 0.544, 9.879], [6.706, 0.15, 6.624], [2.934, 7.616, 5.492], [1.292, 8.655, 7.205], [9.75, 4.009, 13.766], [8.154, 0.487, 7.351], [1.854, 2.555, 6.265], [8.392, 8.991, 11.11], [3.281, 4.806, 9.723], [7.572, 9.617, 16.969], [5.728, 4.83, 11.017], [9.471, 7.399, 7.424], [0.085, 3.741, 16.539], [7.084, 4.106, 6.266], [6.918, 7.126, 11.968], [0.621, 3.622, 13.095], [6.613, 2.103, 10.198], [4.849, 5.817, 13.285], [10.009, 3.853, 6.01], [5.543, 4.683, 8.413], [4.148, 2.995, 15.882], [7.295, 4.766, 13.0], [8.247, 7.345, 11.06], [4.923, 6.944, 9.799], [0.509, 0.668, 11.958], [2.164, 1.002, 8.403], [6.164, 5.716, 12.375], [2.068, 5.464, 8.826], [7.458, 1.843, 12.891], [4.078, 1.394, 10.491], [0.084, 2.376, 15.653], [8.352, 6.4, 8.056], [6.032, 5.204, 6.94], [10.206, 9.215, 9.197], [9.304, 3.34, 21.864], [1.798, 10.201, 21.245], [4.734, 6.572, 18.08], [5.546, 9.369, 18.68], [4.18, 5.557, 15.854], [1.862, 6.695, 17.58], [3.24, 8.601, 21.694], [0.739, 9.762, 12.69], [7.558, 4.489, 19.753], [5.859, 6.691, 16.315], [9.882, 8.684, 23.508], [5.779, 3.819, 20.506], [1.828, 1.606, 23.17], [3.009, 1.564, 21.507], [3.241, 5.159, 17.771], [4.96, 5.764, 20.65], [5.805, 2.771, 17.075], [4.057, 3.383, 21.66], [8.615, 1.422, 21.659], [9.072, 8.798, 18.424], [2.529, 9.897, 17.056], [6.739, 4.757, 22.404], [5.822, 0.023, 20.582], [7.55, 6.985, 15.124], [9.694, 7.034, 21.623], [7.141, 7.748, 23.435], [5.866, 6.621, 22.483], [9.654, 5.053, 16.19], [9.809, 10.176, 21.368], [1.433, 3.556, 21.37], [1.909, 8.652, 23.324], [6.527, 1.971, 20.969], [5.126, 0.472, 16.528], [0.555, 6.927, 23.084], [1.652, 6.816, 21.385], [7.711, 9.055, 19.872], [5.936, 7.437, 19.478], [1.662, 1.688, 19.559], [1.821, 5.032, 23.393], [3.771, 9.884, 15.443], [7.255, 7.005, 17.935], [2.075, 3.692, 13.911], [8.512, 5.206, 18.095], [9.65, 6.911, 18.433], [8.648, 5.244, 21.625], [8.493, 10.3, 14.076], [0.162, 3.016, 19.754], [5.054, 2.841, 13.291], [0.99, 6.825, 19.406], [2.952, 5.177, 21.684], [0.44, 3.389, 23.064], [9.814, 3.452, 17.957], [8.311, 8.544, 22.03], [9.824, 1.424, 23.352], [2.272, 10.225, 19.088], [10.115, 5.081, 19.945], [3.976, 0.726, 19.688], [7.308, 10.338, 22.028], [3.971, 4.311, 14.319], [9.845, 5.215, 23.405], [9.3, 1.68, 19.857], [5.325, 8.392, 21.246], [7.336, 6.844, 20.976], [0.511, 8.938, 19.034], [3.87, 6.768, 22.745], [4.236, 0.025, 21.932], [4.791, 3.714, 18.629], [6.934, 2.273, 15.338], [8.628, 8.743, 15.208], [2.423, 5.219, 19.605], [2.948, 8.376, 19.742], [0.616, 10.274, 22.958], [2.109, 8.546, 14.664], [6.883, 4.531, 16.93], [2.132, 2.251, 15.51], [7.19, 10.286, 12.593], [3.886, 1.166, 12.691], [8.619, 5.403, 14.459], [6.938, 3.272, 11.647], [9.055, 1.911, 14.316], [1.345, 8.304, 16.538], [3.02, 9.508, 9.985], [6.606, 1.279, 18.298], [0.29, 1.975, 12.904], [10.006, 8.994, 16.575], [2.897, 0.832, 14.346], [10.1, 7.819, 14.134], [4.754, 8.757, 10.046]]}, "structure_after_r2SCAN": {"cell_angstrom": [10.5, 10.5, 29.0], "elements": "O O Si Si Si O O O Si O O Si O O Si O Si O Si Si O O O O O Si O Si O O O O Si O Si Si O O Si O O O O Si O O O O O O Si O O Si O O O O O O Si O Si O Si Si O O O Si Si O O O O O O O Hf O O Hf O Hf O Hf Hf O Hf O Hf Hf O O Hf O O O Hf O O O O O O Hf O O Hf O O Hf O O Hf O Hf O Hf O Hf Hf Hf O Hf O Hf O O O Hf O O O O O O O O O Hf O O Hf O O Mg Mg Mg Mg Mg Mg Mg O O O O O O Mg", "tags": "1110001110011001101110100001111000000010001001111010111100111110101110002211112111212211122112112221222112211121111121111221221112121211221111121111111111111111", "positions_angstrom": [[5.295, 0.42, 13.713], [9.449, 6.504, 11.502], [0.538, 6.138, 11.379], [5.177, 0.056, 7.23], [10.236, 8.836, 7.616], [8.065, 0.122, 8.93], [1.414, 3.963, 16.823], [4.726, 8.339, 15.628], [5.986, 1.875, 13.97], [1.141, 4.42, 8.01], [4.697, 5.555, 6.05], [0.734, 8.3, 13.502], [9.674, 0.655, 10.946], [2.021, 5.082, 5.645], [1.091, 3.98, 6.444], [1.26, 7.153, 12.425], [5.885, 10.381, 17.555], [6.965, 6.523, 7.193], [9.068, 9.997, 10.02], [4.807, 5.386, 9.69], [1.093, 6.285, 9.854], [5.476, 10.496, 8.793], [7.935, 6.907, 9.517], [4.266, 1.364, 6.831], [8.49, 2.088, 7.201], [3.159, 6.142, 6.176], [2.283, 10.496, 5.86], [5.601, 0.888, 10.177], [0.728, 4.558, 11.75], [1.777, 1.029, 11.16], [5.81, 10.102, 11.148], [9.384, 10.019, 6.82], [2.674, 8.983, 6.374], [4.204, 9.258, 6.951], [2.622, 1.268, 6.844], [8.585, 3.684, 6.857], [8.774, 4.814, 8.037], [2.877, 6.382, 7.763], [2.709, 0.523, 9.89], [6.706, 0.15, 6.624], [2.934, 7.616, 5.492], [1.292, 8.655, 7.205], [9.56, 4.034, 13.716], [8.154, 0.487, 7.351], [1.854, 2.555, 6.265], [8.36, 8.972, 11.084], [3.266, 4.787, 9.713], [7.22, 9.626, 16.951], [5.659, 4.852, 11.018], [9.471, 7.399, 7.424], [-0.202, 3.754, 16.541], [7.084, 4.106, 6.266], [6.825, 7.129, 11.948], [0.432, 3.629, 13.066], [6.566, 2.108, 10.224], [4.698, 5.85, 13.27], [10.009, 3.853, 6.01], [5.543, 4.683, 8.413], [3.879, 3.005, 15.828], [7.138, 4.786, 13.038], [8.155, 7.34, 11.041], [4.875, 6.95, 9.749], [0.429, 0.657, 11.978], [2.164, 1.002, 8.403], [6.034, 5.743, 12.394], [2.068, 5.464, 8.826], [7.275, 1.898, 12.938], [4.03, 1.386, 10.473], [-0.181, 2.389, 15.648], [8.352, 6.4, 8.056], [6.032, 5.204, 6.94], [10.206, 9.215, 9.197], [8.903, 3.348, 21.865], [1.397, 10.209, 21.246], [4.383, 6.618, 18.061], [5.19, 9.396, 18.675], [3.885, 5.565, 15.848], [1.51, 6.712, 17.582], [2.839, 8.609, 21.694], [0.562, 9.733, 12.692], [7.172, 4.502, 19.742], [5.555, 6.708, 16.313], [9.481, 8.692, 23.509], [5.391, 3.835, 20.52], [1.427, 1.614, 23.171], [2.608, 1.572, 21.508], [2.903, 5.209, 17.792], [4.566, 5.774, 20.648], [5.486, 2.8, 17.078], [3.656, 3.391, 21.66], [8.214, 1.43, 21.66], [8.687, 8.802, 18.419], [2.178, 9.904, 17.068], [6.338, 4.765, 22.405], [5.415, 0.04, 20.596], [7.268, 6.99, 15.13], [9.294, 7.042, 21.624], [6.74, 7.755, 23.436], [5.465, 6.629, 22.484], [9.366, 5.06, 16.186], [9.408, 10.184, 21.369], [1.032, 3.564, 21.371], [1.508, 8.66, 23.324], [6.127, 1.982, 20.967], [4.781, 0.471, 16.512], [0.154, 6.935, 23.084], [1.251, 6.824, 21.386], [7.335, 9.036, 19.87], [5.566, 7.459, 19.484], [1.247, 1.684, 19.557], [1.42, 5.04, 23.394], [3.422, 9.862, 15.482], [6.908, 7.028, 17.942], [1.862, 3.717, 13.898], [8.175, 5.219, 18.11], [9.291, 6.925, 18.432], [8.247, 5.252, 21.626], [8.302, 10.33, 14.089], [-0.243, 3.026, 19.769], [4.84, 2.894, 13.285], [0.622, 6.849, 19.406], [2.551, 5.185, 21.685], [0.039, 3.397, 23.065], [9.5, 3.448, 17.937], [7.91, 8.552, 22.031], [9.423, 1.432, 23.353], [1.866, 10.24, 19.101], [9.714, 5.091, 19.932], [3.578, 0.738, 19.692], [6.907, 10.345, 22.029], [3.742, 4.356, 14.303], [9.444, 5.223, 23.406], [8.886, 1.703, 19.854], [4.924, 8.4, 21.247], [6.937, 6.852, 20.986], [0.124, 8.962, 19.021], [3.469, 6.776, 22.746], [3.835, 0.033, 21.932], [4.445, 3.732, 18.616], [6.653, 2.293, 15.368], [8.33, 8.75, 15.201], [2.043, 5.23, 19.597], [2.545, 8.385, 19.745], [0.215, 10.282, 22.959], [1.796, 8.506, 14.71], [6.55, 4.565, 16.927], [1.883, 2.28, 15.498], [7.012, 10.356, 12.634], [3.662, 1.218, 12.716], [8.431, 5.45, 14.456], [6.855, 3.307, 11.664], [8.828, 1.92, 14.343], [1.005, 8.315, 16.569], [2.991, 9.487, 9.955], [6.267, 1.297, 18.279], [0.161, 1.98, 12.881], [9.673, 8.965, 16.569], [2.64, 0.817, 14.339], [9.793, 7.816, 14.071], [4.737, 8.758, 10.059]]}, "notes_on_the_results": {"known_limit": "The melt's height was fixed by an assumed volume for each oxide, mostly near its crystal's, so the added thickness largely repeats that input, and says little about which volumes suit a glass. Also, the blank's own HfO₂ opens about two Si–O–Si bridges a cell, and leaves about four more oxygens on one Si, so a gain in bridges against the blank needn't mean that a layer makes any. "}, "run_times": ["melt and quench of 2 cells with the learned potential PET-MAD, 64 runs (160 atoms): 1,959 to 4,689 s each on 4 vCPUs (AMD EPYC, Intel Xeon).", "r²SCAN relaxation, 128 runs (160 atoms): 95 to 532 s each on 16 vCPUs (AMD EPYC, Intel Xeon).", "HSE06 single point, 4 runs (160 atoms): 400 to 609 s each on 16 vCPUs (AMD EPYC, Intel Xeon)."]}